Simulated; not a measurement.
{"formula": "ScFe6Ge4", "space_group": "R-3m", "property": "magnetic ground state among collinear orders", "method": {"name": "r²SCAN", "program": "dft", "known_error": "On metals of V to Ni other than oxides and halides in our tests, it told rightly whether a magnet has a net moment or is an antiferromagnet in 82 of 96, made strong magnets' net moments 14% too large on average, and gave moments to 13 of 22 that have no magnetic order."}, "notes": ["The moments are spins alone, and a site's is that within a sphere whose radius is about 0.4 of its atom's shortest bond.", "A label such as Ge1 counts that element's sites, in the structure's order.", "r²SCAN can give a metal moments that are too large, or that the real one lacks, and can choose the wrong order."], "caution": "Some of these results are doubtful; see the notes after them.", "structure": {"cell": {"a": 5.095, "c": 19.978}, "sites": [["Sc", "3a", 0, 0, 0], ["Fe", "18h", 0.1623, 0.8377, 0.4368], ["Ge", "6c", 0, 0, 0.1306], ["Ge", "6c", 0, 0, 0.333]], "relaxed_in": "r²SCAN", "starting_structure": "a calculated one from the Materials Cloud three-dimensional crystals database, as copied in the data set Massive Atomic Diversity"}, "values": {"magnetic_order": "antiferromagnetic", "kind_of_order_is_decided_in_this_method": true, "net_moment_μB_per_formula_unit": 0.0, "site_moments_μB": {"Fe": [2.71, -2.71], "Ge1": [0.07, -0.07]}, "list_of_orders": [{"order": "the ground state's order (spins opposed in none of the Fe–Fe pairs at 2.49 Å, none at 2.60 Å, none at 2.92 Å and all at 4.18 Å)", "energy_meV_per_magnetic_atom": -16.8}, {"order": "parallel spins", "energy_meV_per_magnetic_atom": 0}, {"order": "spins opposed in none of the Fe–Fe pairs at 2.49 Å, none at 2.60 Å, all at 2.92 Å and all at 4.18 Å", "energy_meV_per_magnetic_atom": 16.8}, {"order": "spins opposed in none of the Fe–Fe pairs at 2.49 Å, none at 2.60 Å, all at 2.92 Å and none at 4.18 Å", "energy_meV_per_magnetic_atom": 25}]}, "ground_state": {"method": "r²SCAN", "program": "dft", "energy_above_hull_meV_per_atom": 0}, "notes_on_the_results": {"notes": ["By their coarse meshes of k-points, the list's energies can be several meV off.", "Spins are parallel out to 3.91 Å, and opposed in all of the Fe–Fe pairs at 4.13 Å and in none at 4.41 Å. The spins form (001) layers 2.5 to 4.1 Å apart, two up and two down.", "This is the lowest state found from 14 collinear starts. The list's distances and energies, per Fe, are from rougher runs with fewer k-points, on the structure relaxed from parallel spins. With the two compared states relaxed and with the full k-points, this state lies 19.9 meV per Fe below parallel spins. The list leaves out further states, from +108 up."]}}